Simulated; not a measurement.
{"formula": "MgSO4", "space_group": "Pnma", "property": "point defect", "of": {"defect": "F on O's site", "site": ["O", "4c", 0.1244, 0.25, 0.7728]}, "method": {"name": "DD-RSH-CAM supercell at one k-point, with the atoms held where r²SCAN left them after a search in PBEsol, and corrected for its size", "program": "VASP 6.6.1, with our DFT code for the band gap and the permittivities, and pydefect 0.10.1 for the correction", "known_error": "Seventeen donors' levels were 0.19 eV from measured ones on average, but the six deeper than 0.1 eV were 0.4 off and the worst 1.7."}, "notes": ["VASP then ran DD-RSH-CAM on four of the defect's structures and on the perfect cell, with the atoms held. Those are the states that were stable in r²SCAN or might become so, and the hybrid hasn't tested any other charge. The valence-band top is the perfect cell's highest level, moved by r²SCAN's step from its k-point to the true top, and the gap of 10.8 eV is DD-RSH-CAM's by our DFT code. DD-RSH-CAM's share of exact exchange falls from 100% at short range to 40% at long range, which is the inverse of the crystal's electronic permittivity, and is half way between at 0.3 Å.", "Only the nearest neighbours are listed, so longer bonds may be left out.", "In our tests on nine oxides of Zn, Cd or main-group metals, DD-RSH-CAM's gap was always wider than the measured one, by 0.7 eV on average. So this gap may be too wide, and levels may lie nearer one edge or both than is given.", "The remaining notes are on the crystal's structure and ground state.", "The gap in r²SCAN is typically 20 to 30% too narrow, by our tests."], "caution": "Some of these results are doubtful; see the notes after them.", "values": {"host_band_gap_eV": 10.84, "stable_charges": [1, -1], "transition_levels": [{"charges": "+1/-1", "above_valence_band_eV": 5.77, "below_conduction_band_eV": 5.07}]}, "structure": {"cell": {"a": 8.611, "b": 6.66, "c": 4.756}, "sites": [["Mg", "4a", 0, 0, 0], ["S", "4c", 0.1788, 0.25, 0.476], ["O", "4c", 0.1244, 0.25, 0.7728], ["O", "4c", 0.3529, 0.25, 0.4613], ["O", "8d", 0.1249, 0.0674, 0.3367]], "relaxed_in": "r²SCAN", "starting_structure": "a measured one from the Crystallography Open Database"}, "ground_state": {"method": "r²SCAN", "program": "our DFT code", "energy_above_hull_meV_per_atom": 5, "magnetic_order": "none"}, "notes_on_the_results": {"notes": ["Charges from +1 to −1 were calculated, in a supercell of 96 atoms whose images lie 10.9 Å apart. There, at one mean-value k-point, away from Γ, VASP relaxed 13 defect structures with PBEsol, and then, with r²SCAN, the best at each charge that the defect held. A relaxation stops, often at its first step in the second functional, once it is predicted to gain under 4 meV more in the first or 8 meV in the second, and that gain is counted. One that runs out of steps may have up to 50 meV left. The size correction (after Kumagai and Oba) uses a static permittivity of 6.6 to 9.5 by axis. Of three sites it is on the one that is lowest at a charge of +1, by 0.11 and 0.23 eV in PBEsol. Its other charges were started only there, and on another site its levels may differ.", "As the Fermi level rises through the gap, the defect's charge goes from +1 to −1. (+1/−1) lies 5.77 eV above the valence-band top and 5.07 eV below the conduction-band bottom. It takes more than one electron at once (negative U), and there the charge 0 lies 0.35 eV higher.", "Counting from the valence-band top, the study from r²SCAN's energies, in HSE06's gap of 7.8 eV, has (+1/0) unsettled at 2.98 eV; (0/−1) at 4.14 eV. That puts (0/−1) 3.71 eV below HSE06's conduction-band bottom. That study's energy at a charge of 0 isn't plain r²SCAN's, whose self-interaction tends to spread a carrier. The trapped hole's energy is taken from its orbital, as calculated in the same structure without that carrier.", "At a charge of +1, it has 1 S at 1.59 Å, where O had 1 S at 1.49 Å. At a charge of −1, it has 2 Mg at 1.89 Å, where O had 1 S at 1.49 Å (of which 1 S is now 3.14 Å away), and lies 0.4 Å off the site, and one S atom has moved 1.3 Å away from the defect's site.", "At a charge of +1, DD-RSH-CAM leaves a force of 2.4 eV/Å, net of any in the perfect cell, on an atom, so that state might gain up to some tenths of an eV by relaxing. With self-interaction taken out, the study in r²SCAN traps a hole 4.14 eV from the valence-band top, at a charge of 0. Methods can differ by half an eV or more on such a carrier, even on one structure.", "The remaining notes are on the crystal's structure and ground state.", "The crystal lies 5 meV per atom above another structure of this formula, a measured one (COD 2300128) in space group Cmcm."]}, "run_times": {"this_property": ["Our DFT code, r²SCAN DFPT permittivity and Born charges with their ground state (24 atoms, 36 k-points, further k-points of its own for the field's response): 38 s on 16 vCPUs (AMD EPYC).", "Our DFT code, RPA@r²SCAN dielectric matrix at one q-point with its ground state (24 atoms, 2 k-points, 1,138 empty bands, 150 eV screening cutoff): 45 s on 16 vCPUs (Intel Xeon).", "Our DFT code, DD-RSH-CAM single point (24 atoms, 24 k-points): 45 s on 16 vCPUs (Intel Xeon).", "Our DFT code, DD-RSH-CAM's screened stand-in single point with band energies (24 atoms, 24 k-points, bands at 2 k-points): 76 s on 16 vCPUs (Intel Xeon).", "Our DFT code, r²SCAN single point (24 atoms, 36 k-points): 7 s on 4 vCPUs (Intel Xeon).", "Our DFT code, HSE06 single point with band energies (24 atoms, 24 k-points, bands at 2 k-points): 49 s on 16 vCPUs (Intel Xeon).", "Our DFT code, r²SCAN single point with band energies (24 atoms, 90 k-points, bands at 4 k-points): 18 s on 4 vCPUs (Intel Xeon).", "Our DFT code, r²SCAN DFPT Γ-point phonons, permittivity and Born charges with their ground state (24 atoms, 36 k-points, further k-points of its own for the field's response): 1.9 min on 4 vCPUs (Intel Xeon 6975P-C).", "pydefect, finite-size charge corrections, 21 runs: 2 to 3 s each on 4 vCPUs (AMD EPYC), summing to 47 s.", "Its runs, timed or not, include those on the perfect crystal, and the semilocal search for the defect's structures."]}}